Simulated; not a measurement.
{"formula": "Mg3Ag4Ga", "space_group": "Immm", "property": "relaxed structure and formation energy", "method": {"name": "r²SCAN", "program": "dft", "known_error": "On alloys and other crystals with few anions or none in our tests, it missed measured formation enthalpies by 0.05 eV per atom and volumes by 1.5% on average. Its competing phases and elements may have used any of our builds. Put on one zero, their energies agreed within 0.13 meV per atom in nine of ten, but about one magnetic run in fifty ended in another state."}, "notes": ["The hull is built from a list of measured and predicted phases of these elements, in the same method. Most of those were relaxed by a learned potential and then loosely by DFT, which in a few left the potential's cell as it was.", "In our tests the cohesive energies of 22 transition metals missed by 0.4 eV per atom on average, and a compound carries its elements' errors in proportion.", "The states at the Fermi level are averaged over about 0.1 eV.", "A label such as Mg1 counts that element's sites, in the structure's order.", "The formation energy is relative to hcp Mg, fcc Ag and α-Ga."], "structure": {"cell": {"a": 3.881, "b": 4.267, "c": 17.189}, "sites": [["Mg", "2a", 0, 0, 0], ["Mg", "4j", 0.5, 0, 0.3691], ["Ag", "4i", 0, 0, 0.2464], ["Ag", "4j", 0.5, 0, 0.1224], ["Ga", "2c", 0.5, 0.5, 0]], "relaxed_in": "r²SCAN", "before_relaxation": {"source": "a calculated one from the Alexandria database", "space_group": "C2/m", "cell": {"a": 18.928, "b": 3.247, "c": 4.808, "beta": 95.51}, "sites": [["Mg", "2a", 0, 0, 0], ["Mg", "4i", 0.1287, 0, 0.5963], ["Ag", "4i", 0.248, 0, 0.2479], ["Ag", "4i", 0.3773, 0, 0.9079], ["Ga", "2d", 0, 0.5, 0.5]]}}, "values": {"formation_energy_eV_per_atom": -0.143, "energy_above_hull_meV_per_atom": 27, "cohesive_energy_eV_per_atom": 2.57, "band_gap_eV": 0.0, "states_at_fermi_level_per_eV_per_atom": 0.27, "unenhanced_sommerfeld_coefficient_mJ_per_K2_per_mol_of_atoms": 0.63, "density_g_per_cm3": 6.7, "volume_Å3_per_atom": 17.79, "magnetic_order": "none", "dimensions_of_bonding": 3, "is_polar": false, "nearest_neighbours_Å": {"Mg–Ag": 2.86, "Mg–Ga": 2.88}, "neighbours": {"Mg1": "4 Ag at 2.86 Å, 4 Ga at 2.88 Å and 4 Mg at 3.10 Å [cuboctahedron]", "Mg2": "8 Ag (2 at 2.87, 4 at 2.89 and 2 at 2.91 Å), 2 Ga at 2.97 Å and 2 Mg at 3.10 Å [cuboctahedron]", "Ag1": "4 Mg (2 at 2.87 and 2 at 2.91 Å) and 8 Ag (2 at 2.88, 4 at 2.89 and 2 at 3.11 Å) [cuboctahedron]", "Ag2": "6 Mg (2 at 2.86 and 4 at 2.89 Å), 4 Ag (2 at 2.88 and 2 at 3.11 Å) and 2 Ga at 3.00 Å [cuboctahedron]", "Ga": "8 Mg (4 at 2.88 and 4 at 2.97 Å) and 4 Ag at 3.00 Å [cuboctahedron]"}, "shortest_distances_of_other_pairs_Å": {"Ga–Ga": 3.88}, "lowest_mixture_of_other_formulas": [{"formula": "MgAgGa", "space_group": "P-62m", "share_of_atoms": 0.375, "formation_energy_eV_per_atom": -0.156, "structure_is_by_analogy": true}, {"formula": "MgAg", "space_group": "Pm-3m", "share_of_atoms": 0.375, "formation_energy_eV_per_atom": -0.211, "structure_is_from": "the Materials Project"}, {"formula": "MgAg3", "space_group": "Cmcm", "share_of_atoms": 0.25, "formation_energy_eV_per_atom": -0.13, "structure_is_by_analogy": true}], "energy_above_that_mixture_meV_per_atom": 27}, "notes_on_the_results": {"notes": ["DFT reaches this structure both by itself and after a learned potential has taken the relaxation's first steps. No distortion of lower symmetry was looked for, except any that an order of spins or orbitals brings, so the crystal may be unstable against one.", "The crystal's relaxation began in space group C2/m with 8 atoms in the primitive cell, and ended within 0.03 Å of the higher symmetry of space group Immm.", "Another structure of this formula, one from Alexandria in space group I4/mmm, lies 22 meV per atom below the crystal. That structure has a formation energy of −0.165 eV per atom and 17.5 Å³ per atom, and is listed with 8 atoms in its primitive cell. On its own mesh of k-points, that structure's gap is zero in r²SCAN.", "No lower state came from starting with parallel spins."]}, "run_times": {"relaxation_and_ground_state": ["The learned potential PET-MAD, first guess at the structure, which DFT may not use (8 atoms): 9 s on 4 vCPUs (AMD EPYC).", "r²SCAN single point, 5 runs (8 atoms): from 11 s (64 k-points, spin-polarised) to 23 s (243 k-points, spin-polarised, light settings) on 4 vCPUs (Intel Xeon), summing to 77 s.", "r²SCAN relaxation, 5 runs (8 atoms): from 12 s (320 k-points, 4 steps) to 28 s (675 k-points, 10 steps) on 16 vCPUs (Intel Xeon), summing to 93 s.", "r²SCAN relaxation, 2 runs (8 atoms, 120 k-points): 13 s (4 steps) and 22 s (5 steps) on 4 vCPUs (Intel Xeon).", "r²SCAN single point with band energies (8 atoms, 320 k-points, bands at 282 k-points): 12 s on 16 vCPUs (Intel Xeon).", "Together these used 36 vCPU-minutes."]}}